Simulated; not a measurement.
{"material": "amorphous Ga₀.₆Ta₀.₄O₁.₉ on Si", "family": "amorphous insulators on silicon, germanium and other cubic channels", "design": {"channel": "Si", "host": "Ga", "guest": "Ta", "share": 0.4, "nitrogen": 0}, "what": "one periodic stack of amorphous Ga₀.₆Ta₀.₄O₁.₉ and Si(001), with two interfaces", "formula": "Ga24Ta16O92Si88", "method": "A stack is periodic, with two abrupt interfaces on Si(001), and has no native oxide, interlayer, hydrogen or fixed charge. The insulator has just enough extra anions to take the electrons of the faces' cut bonds. The insulator was melted and quenched between the faces by the learned potential PET-MAD, with every mass set to 25 u, under restraints that keep the channel whole, its back bonds free of anions, the anions apart and the film unpolarised. Then r²SCAN relaxed it for up to about eight steps at one k-point, with the channel's inner planes held, and lined up the two sides by the potentials at their atoms. The insulator's edges are medians over 6 cells of the glass alone, which PET-MAD quenched and r²SCAN relaxed. They are from PBE0 with 1/ε∞ of exact exchange, in one snapshot of PET-MAD's zero-point and 300 K vibrations. The channel's edges are HSE06's at r²SCAN's lattice, with the valence edge raised as spin–orbit coupling raises r²SCAN's. The code is our DFT code, but for the channel's lattice and spin–orbit shift and the glass's ε∞, which are VASP's.", "check_against_measurements": {"summary": "This method failed its check, against internal photoemission from one group on 12 channels and photoemission from seven groups on silicon. Between channels, a change in the insulator's conduction edge over the channel's valence edge was 0.68 eV off (root mean square), where 0.5 was allowed and predicting no change gives 0.70. A change of insulator was 0.69 eV off for electrons, against 0.64, and 0.87 for holes, against 0.92. Without silica, both were about twice as far off as predicting no change. Against internal photoemission, the conduction edges of insulators other than silica lay 0.5 eV too low on silicon, on average, and 0.5 eV too high on germanium. Barriers for holes were 0.7 eV too high on average, and Al₂O₃'s and HfO₂'s on silicon 0.9 to 2.3 eV too high. Nine of the alloy channels weren't compared, SiGe among them. The channel's gap, which the barrier for electrons subtracts, is unchecked, as are the density, the permittivity and the bonds.", "properties": {}}, "caveats": ["The potential feels no long-range field, and it sets where the ions near the interface end up, and so the interface's dipole. Melting eight pairs again in r²SCAN moved their mean barriers by up to 0.7 eV, and the standard errors leave that out.", "A stack has a gap if r²SCAN gives it over 0.3 eV at its one k-point. The others are averaged in, and the mean is unsound if they are the majority.", "By our own rule, a cell is partly crystallised if its cations' strongest Bragg peak is over half a perfect crystal's. Glassy ones have 0.15 to 0.4 of it, and some lie between.", "The hybrid's gaps of these glasses can miss those of real films by about 2 eV either way. Silica's is 9.9 eV against a measured 8.9 (Afanas'ev and Stesmans, 2000)."], "this_stack": {"electron_barrier_ev": 0.368, "hole_barrier_ev": 4.406, "r2scan_gap_at_one_k_point_ev": 0.29}, "mean_of_all_stacks": {"electron_barrier_ev": 0.571, "hole_barrier_ev": 4.204, "percent_with_a_gap": 50.0}, "partly_crystallised": false, "strongest_bragg_peak_of_the_cations": 0.25, "mean_atom_of_the_channel_faces": {"bonds_to_insulator_anions": 2.0, "bonds_to_insulator_cations": 0.0, "bonds_along_the_face": 0.0, "share_with_under_four_bonds": 0.0}, "largest_force_left_ev_angstrom": 0.016, "quench_ps": 13.8, "structure_from_learned_potential": {"lattice_angstrom": [[10.88, 0.0, 0.0], [0.0, 10.88, 0.0], [0.0, 0.0, 31.688]], "sites_fractional": [["Si", 0.019, 0.0292, 0.4327], ["Si", 0.227, 0.2386, 0.4335], ["Si", 0.0114, 0.5351, 0.4256], ["Si", 0.2373, 0.7145, 0.4358], ["Si", 0.5076, 0.0273, 0.4269], ["Si", 0.73, 0.2136, 0.4308], ["Si", 0.5068, 0.5057, 0.432], ["Si", 0.6814, 0.7394, 0.4355], ["Si", 0.1198, 0.3797, 0.388], ["Si", 0.3685, 0.1379, 0.3866], ["Si", 0.1297, 0.8731, 0.3941], ["Si", 0.3688, 0.615, 0.3869], ["Si", 0.6253, 0.3686, 0.3902], ["Si", 0.8757, 0.1202, 0.3858], ["Si", 0.6084, 0.8788, 0.3844], ["Si", 0.8632, 0.651, 0.3908], ["Si", 0.9978, 0.2516, 0.3439], ["Si", 0.2493, 0.9984, 0.3462], ["Si", 0.0004, 0.7586, 0.3462], ["Si", 0.2469, 0.495, 0.343], ["Si", 0.5005, 0.2529, 0.3438], ["Si", 0.7485, 0.9953, 0.3435], ["Si", 0.4915, 0.7447, 0.3431], ["Si", 0.7517, 0.5031, 0.3472], ["Si", 0.125, 0.125, 0.3004], ["Si", 0.375, 0.375, 0.3004], ["Si", 0.125, 0.625, 0.3004], ["Si", 0.375, 0.875, 0.3004], ["Si", 0.625, 0.125, 0.3004], ["Si", 0.875, 0.375, 0.3004], ["Si", 0.625, 0.625, 0.3004], ["Si", 0.875, 0.875, 0.3004], ["Si", 0.0, 0.0, 0.2575], ["Si", 0.25, 0.25, 0.2575], ["Si", 0.0, 0.5, 0.2575], ["Si", 0.25, 0.75, 0.2575], ["Si", 0.5, 0.0, 0.2575], ["Si", 0.75, 0.25, 0.2575], ["Si", 0.5, 0.5, 0.2575], ["Si", 0.75, 0.75, 0.2575], ["Si", 0.125, 0.375, 0.2146], ["Si", 0.375, 0.125, 0.2146], ["Si", 0.125, 0.875, 0.2146], ["Si", 0.375, 0.625, 0.2146], ["Si", 0.625, 0.375, 0.2146], ["Si", 0.875, 0.125, 0.2146], ["Si", 0.625, 0.875, 0.2146], ["Si", 0.875, 0.625, 0.2146], ["Si", 0.0, 0.25, 0.1717], ["Si", 0.25, 0.0, 0.1717], ["Si", 0.0, 0.75, 0.1717], ["Si", 0.25, 0.5, 0.1717], ["Si", 0.5, 0.25, 0.1717], ["Si", 0.75, 0.0, 0.1717], ["Si", 0.5, 0.75, 0.1717], ["Si", 0.75, 0.5, 0.1717], ["Si", 0.125, 0.125, 0.1288], ["Si", 0.375, 0.375, 0.1288], ["Si", 0.125, 0.625, 0.1288], ["Si", 0.375, 0.875, 0.1288], ["Si", 0.625, 0.125, 0.1288], ["Si", 0.875, 0.375, 0.1288], ["Si", 0.625, 0.625, 0.1288], ["Si", 0.875, 0.875, 0.1288], ["Si", 0.002, 0.9975, 0.0857], ["Si", 0.2524, 0.2489, 0.0846], ["Si", 0.004, 0.4978, 0.085], ["Si", 0.2548, 0.7434, 0.0873], ["Si", 0.5075, 0.9947, 0.086], ["Si", 0.7516, 0.2489, 0.0862], ["Si", 0.5037, 0.4947, 0.0853], ["Si", 0.7562, 0.7468, 0.0843], ["Si", 0.1306, 0.3748, 0.0408], ["Si", 0.3847, 0.123, 0.044], ["Si", 0.1288, 0.8671, 0.0456], ["Si", 0.3804, 0.62, 0.0437], ["Si", 0.6291, 0.3718, 0.0416], ["Si", 0.8799, 0.1258, 0.044], ["Si", 0.6369, 0.8743, 0.0411], ["Si", 0.8816, 0.6218, 0.0403], ["Si", 0.9793, 0.2704, 0.0008], ["Si", 0.2795, 0.97, 0.0077], ["Si", 0.0366, 0.7228, 0.9999], ["Si", 0.2463, 0.5132, 0.9976], ["Si", 0.5322, 0.2182, 1.0], ["Si", 0.7477, 0.0198, 0.9984], ["Si", 0.4876, 0.7645, 0.0029], ["Si", 0.7702, 0.4791, 0.9982], ["O", 0.2112, 0.4633, 0.5407], ["Ga", 0.987, 0.091, 0.8461], ["O", 0.6339, 0.7966, 0.4799], ["O", 0.6417, 0.0278, 0.8668], ["O", 0.273, 0.3526, 0.7879], ["O", 0.4163, 0.173, 0.637], ["O", 0.0271, 0.9781, 0.679], ["Ta", 0.0897, 0.6123, 0.8923], ["O", 0.9156, 0.463, 0.4582], ["O", 0.7322, 0.4335, 0.8403], ["O", 0.1175, 0.6692, 0.5959], ["O", 0.764, 0.7682, 0.9137], ["O", 0.4047, 0.5842, 0.8123], ["O", 0.8724, 0.6152, 0.7694], ["O", 0.9697, 0.2652, 0.8628], ["O", 0.5927, 0.9477, 0.6134], ["Ta", 0.3778, 0.3404, 0.9121], ["Ta", 0.8456, 0.4096, 0.5091], ["O", 0.7177, 0.5261, 0.9538], ["Ga", 0.1886, 0.572, 0.7216], ["O", 0.9149, 0.5353, 0.5397], ["Ga", 0.963, 0.7116, 0.8117], ["Ta", 0.3101, 0.2799, 0.6107], ["O", 0.9229, 0.3628, 0.7784], ["O", 0.055, 0.8405, 0.7798], ["O", 0.8267, 0.9737, 0.9574], ["O", 0.958, 0.2799, 0.529], ["Ga", 0.3486, 0.3966, 0.5123], ["O", 0.9782, 0.554, 0.8447], ["Ga", 0.5313, 0.0589, 0.6516], ["O", 0.8898, 0.7935, 0.7186], ["O", 0.2044, 0.7503, 0.9128], ["O", 0.6155, 0.6503, 0.7868], ["O", 0.6885, 0.4259, 0.5315], ["Ga", 0.0641, 0.3732, 0.6546], ["Ga", 0.2091, 0.2008, 0.7747], ["O", 0.9494, 0.0066, 0.4773], ["O", 0.2724, 0.2844, 0.4793], ["Ga", 0.9058, 0.2009, 0.7604], ["O", 0.6865, 0.9039, 0.7564], ["O", 0.8629, 0.0882, 0.8005], ["O", 0.0653, 0.1824, 0.739], ["Ga", 0.6928, 0.0638, 0.5854], ["O", 0.4676, 0.2669, 0.9568], ["O", 0.5908, 0.0976, 0.7953], ["O", 0.8711, 0.3704, 0.9903], ["Ga", 0.0513, 0.14, 0.6813], ["O", 0.1337, 0.0842, 0.8124], ["O", 0.8093, 0.8047, 0.8101], ["Ta", 0.4352, 0.3665, 0.7378], ["O", 0.6218, 0.6018, 0.4369], ["O", 0.9965, 0.7607, 0.8704], ["O", 0.5944, 0.6358, 0.8714], ["O", 0.4649, 0.8462, 0.5487], ["Ga", 0.3562, 0.878, 0.7008], ["O", 0.638, 0.1181, 0.986], ["Ga", 0.6013, 0.3454, 0.573], ["O", 0.3246, 0.7417, 0.476], ["O", 0.1212, 0.6192, 0.4484], ["Ta", 0.4787, 0.783, 0.6017], ["O", 0.4843, 0.9994, 0.704], ["Ta", 0.581, 0.5105, 0.8321], ["Ta", 0.725, 0.9663, 0.8158], ["Ga", 0.646, 0.651, 0.9252], ["O", 0.3092, 0.4578, 0.9546], ["O", 0.9252, 0.2576, 0.6671], ["O", 0.0283, 0.2178, 0.9564], ["Ta", 0.7407, 0.7407, 0.751], ["O", 0.3601, 0.2042, 0.7371], ["O", 0.0332, 0.4789, 0.9232], ["Ga", 0.9805, 0.5855, 0.5897], ["O", 0.8607, 0.9759, 0.8647], ["O", 0.0581, 0.4729, 0.7019], ["O", 0.53, 0.3949, 0.7845], ["O", 0.6728, 0.4126, 0.6259], ["Ga", 0.897, 0.4062, 0.8346], ["O", 0.866, 0.6226, 0.6303], ["Ga", 0.0614, 0.3123, 0.911], ["O", 0.6224, 0.115, 0.4425], ["Ta", 0.2169, 0.9194, 0.9095], ["O", 0.8378, 0.0435, 0.5608], ["O", 0.4564, 0.473, 0.4787], ["O", 0.222, 0.9401, 0.7315], ["O", 0.3629, 0.9603, 0.883], ["O", 0.6092, 0.1862, 0.5625], ["O", 0.2214, 0.0027, 0.9611], ["Ga", 0.4741, 0.0799, 0.7539], ["O", 0.0179, 0.4174, 0.6019], ["Ga", 0.8778, 0.1158, 0.5123], ["O", 0.1412, 0.5887, 0.7766], ["O", 0.5454, 0.8734, 0.8221], ["Ga", 0.0949, 0.3422, 0.5552], ["O", 0.3792, 0.8503, 0.6453], ["O", 0.3825, 0.8691, 0.9937], ["O", 0.1705, 0.2373, 0.6573], ["Ga", 0.2491, 0.5074, 0.81], ["O", 0.2925, 0.8098, 0.8175], ["O", 0.074, 0.9946, 0.8905], ["Ta", 0.738, 0.2846, 0.6787], ["O", 0.1522, 0.7211, 0.6964], ["O", 0.6191, 0.6817, 0.6168], ["O", 0.4721, 0.4325, 0.8746], ["Ga", 0.2079, 0.9354, 0.7917], ["Ga", 0.2441, 0.5671, 0.5889], ["O", 0.7672, 0.2044, 0.7286], ["O", 0.6788, 0.6642, 0.7004], ["Ga", 0.9184, 0.4841, 0.7363], ["Ta", 0.0525, 0.8467, 0.7168], ["O", 0.4408, 0.1967, 0.8756], ["O", 0.5656, 0.3296, 0.7004], ["O", 0.6821, 0.1481, 0.6462], ["O", 0.4208, 0.7723, 0.7401], ["O", 0.5273, 0.7104, 0.9584], ["Ta", 0.8917, 0.8699, 0.9125], ["O", 0.7925, 0.24, 0.4784], ["O", 0.1225, 0.1344, 0.443], ["O", 0.255, 0.4369, 0.6301], ["O", 0.3614, 0.0445, 0.7976], ["O", 0.2002, 0.2183, 0.5717], ["Ta", 0.4786, 0.0544, 0.8485], ["Ta", 0.4437, 0.7509, 0.797], ["O", 0.3909, 0.64, 0.5915], ["O", 0.216, 0.5339, 0.866], ["O", 0.3414, 0.4987, 0.7184], ["O", 0.4368, 0.9747, 0.4671], ["O", 0.9947, 0.7808, 0.9543], ["O", 0.2227, 0.2841, 0.8979], ["Ta", 0.7165, 0.5771, 0.6495], ["Ga", 0.4659, 0.8275, 0.4915], ["O", 0.1427, 0.6208, 0.9867], ["O", 0.797, 0.4543, 0.6952], ["O", 0.4245, 0.3576, 0.5677]]}, "structure_after_r2scan": {"lattice_angstrom": [[10.88, 0.0, 0.0], [0.0, 10.88, 0.0], [0.0, 0.0, 31.688]], "sites_fractional": [["Si", 0.0183, 0.0309, 0.4308], ["Si", 0.2236, 0.2427, 0.4315], ["Si", 0.0116, 0.5382, 0.4233], ["Si", 0.238, 0.7161, 0.4338], ["Si", 0.5065, 0.0284, 0.4257], ["Si", 0.7286, 0.2144, 0.4286], ["Si", 0.5081, 0.5068, 0.4297], ["Si", 0.6823, 0.7391, 0.4328], ["Si", 0.1177, 0.3818, 0.3867], ["Si", 0.3673, 0.1404, 0.3865], ["Si", 0.1298, 0.8744, 0.394], ["Si", 0.3693, 0.6164, 0.3859], ["Si", 0.6257, 0.3694, 0.3891], ["Si", 0.8751, 0.1211, 0.3847], ["Si", 0.6072, 0.8796, 0.3837], ["Si", 0.8632, 0.6532, 0.3896], ["Si", 0.9979, 0.2516, 0.3431], ["Si", 0.2494, 0.9995, 0.3459], ["Si", 0.0018, 0.7593, 0.3455], ["Si", 0.2475, 0.4955, 0.3423], ["Si", 0.5005, 0.2526, 0.3432], ["Si", 0.7479, 0.9953, 0.3429], ["Si", 0.492, 0.7452, 0.3424], ["Si", 0.7521, 0.5037, 0.3464], ["Si", 0.125, 0.125, 0.3004], ["Si", 0.375, 0.375, 0.3004], ["Si", 0.125, 0.625, 0.3004], ["Si", 0.375, 0.875, 0.3004], ["Si", 0.625, 0.125, 0.3004], ["Si", 0.875, 0.375, 0.3004], ["Si", 0.625, 0.625, 0.3004], ["Si", 0.875, 0.875, 0.3004], ["Si", 0.0, 0.0, 0.2575], ["Si", 0.25, 0.25, 0.2575], ["Si", 0.0, 0.5, 0.2575], ["Si", 0.25, 0.75, 0.2575], ["Si", 0.5, 0.0, 0.2575], ["Si", 0.75, 0.25, 0.2575], ["Si", 0.5, 0.5, 0.2575], ["Si", 0.75, 0.75, 0.2575], ["Si", 0.125, 0.375, 0.2146], ["Si", 0.375, 0.125, 0.2146], ["Si", 0.125, 0.875, 0.2146], ["Si", 0.375, 0.625, 0.2146], ["Si", 0.625, 0.375, 0.2146], ["Si", 0.875, 0.125, 0.2146], ["Si", 0.625, 0.875, 0.2146], ["Si", 0.875, 0.625, 0.2146], ["Si", 0.0, 0.25, 0.1717], ["Si", 0.25, 0.0, 0.1717], ["Si", 0.0, 0.75, 0.1717], ["Si", 0.25, 0.5, 0.1717], ["Si", 0.5, 0.25, 0.1717], ["Si", 0.75, 0.0, 0.1717], ["Si", 0.5, 0.75, 0.1717], ["Si", 0.75, 0.5, 0.1717], ["Si", 0.125, 0.125, 0.1288], ["Si", 0.375, 0.375, 0.1288], ["Si", 0.125, 0.625, 0.1288], ["Si", 0.375, 0.875, 0.1288], ["Si", 0.625, 0.125, 0.1288], ["Si", 0.875, 0.375, 0.1288], ["Si", 0.625, 0.625, 0.1288], ["Si", 0.875, 0.875, 0.1288], ["Si", 0.001, 0.998, 0.0856], ["Si", 0.2515, 0.2497, 0.0843], ["Si", 0.0037, 0.4979, 0.0847], ["Si", 0.2538, 0.7442, 0.087], ["Si", 0.5056, 0.9958, 0.086], ["Si", 0.751, 0.2497, 0.0858], ["Si", 0.5024, 0.4965, 0.0847], ["Si", 0.7541, 0.7478, 0.0838], ["Si", 0.1288, 0.3742, 0.0394], ["Si", 0.3826, 0.123, 0.0433], ["Si", 0.1273, 0.8674, 0.0449], ["Si", 0.3785, 0.6226, 0.0423], ["Si", 0.6282, 0.3732, 0.0407], ["Si", 0.8788, 0.126, 0.0431], ["Si", 0.6313, 0.8744, 0.0404], ["Si", 0.8793, 0.621, 0.0398], ["Si", 0.9764, 0.2704, 0.9994], ["Si", 0.2762, 0.9715, 0.0068], ["Si", 0.0352, 0.7207, 0.0001], ["Si", 0.2435, 0.5154, 0.9971], ["Si", 0.5315, 0.2181, 0.0002], ["Si", 0.7421, 0.0212, 0.9993], ["Si", 0.4812, 0.7688, 0.0007], ["Si", 0.7702, 0.4785, 0.9968], ["O", 0.2117, 0.469, 0.5396], ["Ga", 0.002, 0.0928, 0.8458], ["O", 0.6331, 0.7951, 0.4776], ["O", 0.657, 0.032, 0.868], ["O", 0.2724, 0.363, 0.7857], ["O", 0.4132, 0.1771, 0.6365], ["O", 0.0345, 0.9829, 0.6808], ["Ta", 0.0939, 0.6173, 0.8949], ["O", 0.9164, 0.4646, 0.4563], ["O", 0.7386, 0.4387, 0.8402], ["O", 0.1146, 0.672, 0.5949], ["O", 0.7601, 0.7706, 0.9095], ["O", 0.4098, 0.5874, 0.811], ["O", 0.8773, 0.6207, 0.7693], ["O", 0.9797, 0.2672, 0.861], ["O", 0.5913, 0.9552, 0.6126], ["Ta", 0.3797, 0.3448, 0.9126], ["Ta", 0.8449, 0.4114, 0.5066], ["O", 0.7188, 0.5289, 0.9521], ["Ga", 0.1908, 0.5752, 0.7202], ["O", 0.9188, 0.5352, 0.5373], ["Ga", 0.9691, 0.7146, 0.8132], ["Ta", 0.3098, 0.2862, 0.6094], ["O", 0.9225, 0.3687, 0.7783], ["O", 0.0635, 0.8445, 0.7813], ["O", 0.8199, 0.9713, 0.9575], ["O", 0.9588, 0.2835, 0.5271], ["Ga", 0.3466, 0.4015, 0.5097], ["O", 0.9866, 0.5575, 0.8439], ["Ga", 0.5292, 0.0645, 0.6515], ["O", 0.897, 0.8002, 0.7198], ["O", 0.2094, 0.754, 0.9134], ["O", 0.6229, 0.6527, 0.787], ["O", 0.6895, 0.4289, 0.531], ["Ga", 0.0589, 0.3776, 0.6536], ["Ga", 0.2051, 0.2129, 0.7715], ["O", 0.9483, 0.0088, 0.4758], ["O", 0.2645, 0.2909, 0.4781], ["Ga", 0.9052, 0.2073, 0.7609], ["O", 0.6958, 0.9097, 0.7574], ["O", 0.873, 0.09, 0.8003], ["O", 0.0626, 0.1965, 0.7367], ["Ga", 0.6921, 0.0715, 0.585], ["O", 0.4665, 0.2687, 0.9566], ["O", 0.6023, 0.1014, 0.7969], ["O", 0.8698, 0.3702, 0.9864], ["Ga", 0.0483, 0.1456, 0.6797], ["O", 0.1415, 0.0936, 0.8077], ["O", 0.8181, 0.8095, 0.8108], ["Ta", 0.4327, 0.3698, 0.7388], ["O", 0.6257, 0.5997, 0.435], ["O", 0.9997, 0.7607, 0.8718], ["O", 0.5914, 0.6407, 0.8704], ["O", 0.4705, 0.8445, 0.5475], ["Ga", 0.3642, 0.8846, 0.7027], ["O", 0.6357, 0.1193, 0.9835], ["Ga", 0.5989, 0.3521, 0.5717], ["O", 0.3257, 0.7425, 0.4743], ["O", 0.1225, 0.6194, 0.4463], ["Ta", 0.4793, 0.7906, 0.6016], ["O", 0.4891, 0.0093, 0.7051], ["Ta", 0.5854, 0.5115, 0.8327], ["Ta", 0.7363, 0.9711, 0.8171], ["Ga", 0.6439, 0.6536, 0.925], ["O", 0.308, 0.4622, 0.9533], ["O", 0.9211, 0.2615, 0.6651], ["O", 0.0258, 0.2149, 0.9549], ["Ta", 0.7459, 0.7453, 0.7521], ["O", 0.3623, 0.2044, 0.7401], ["O", 0.0325, 0.4771, 0.921], ["Ga", 0.9781, 0.5884, 0.5874], ["O", 0.8792, 0.981, 0.8662], ["O", 0.0567, 0.4792, 0.7006], ["O", 0.5327, 0.3994, 0.7837], ["O", 0.6695, 0.4178, 0.6264], ["Ga", 0.9044, 0.4105, 0.8356], ["O", 0.8623, 0.6245, 0.6277], ["Ga", 0.0657, 0.3124, 0.9114], ["O", 0.6231, 0.1147, 0.4409], ["Ta", 0.2359, 0.9217, 0.9113], ["O", 0.8352, 0.0536, 0.5593], ["O", 0.458, 0.4736, 0.4768], ["O", 0.2298, 0.9438, 0.7333], ["O", 0.3894, 0.9564, 0.8877], ["O", 0.6021, 0.1917, 0.5635], ["O", 0.2133, 0.0119, 0.9611], ["Ga", 0.4832, 0.083, 0.7565], ["O", 0.0183, 0.421, 0.6004], ["Ga", 0.8793, 0.1201, 0.5101], ["O", 0.1462, 0.5939, 0.7753], ["O", 0.5608, 0.8742, 0.8241], ["Ga", 0.0947, 0.3471, 0.5529], ["O", 0.3849, 0.8616, 0.6468], ["O", 0.3751, 0.8713, 0.9872], ["O", 0.1668, 0.2433, 0.6557], ["Ga", 0.252, 0.517, 0.8105], ["O", 0.299, 0.8126, 0.8198], ["O", 0.1113, 0.9955, 0.8818], ["Ta", 0.7339, 0.2889, 0.6791], ["O", 0.1565, 0.7261, 0.6963], ["O", 0.6163, 0.6857, 0.6171], ["O", 0.4766, 0.4324, 0.8737], ["Ga", 0.2186, 0.9409, 0.7936], ["Ga", 0.2424, 0.5716, 0.5881], ["O", 0.7681, 0.2075, 0.7285], ["O", 0.6869, 0.6728, 0.7004], ["Ga", 0.9188, 0.489, 0.7362], ["Ta", 0.0596, 0.8515, 0.7186], ["O", 0.4463, 0.1995, 0.8752], ["O", 0.5629, 0.3282, 0.7009], ["O", 0.6818, 0.153, 0.6459], ["O", 0.4318, 0.7836, 0.7432], ["O", 0.5233, 0.7154, 0.956], ["Ta", 0.8881, 0.8694, 0.9144], ["O", 0.7916, 0.2428, 0.4766], ["O", 0.121, 0.1367, 0.4413], ["O", 0.2568, 0.443, 0.6291], ["O", 0.3781, 0.0358, 0.8005], ["O", 0.201, 0.2252, 0.5704], ["Ta", 0.4906, 0.0554, 0.8512], ["Ta", 0.452, 0.7566, 0.7999], ["O", 0.3846, 0.6521, 0.5932], ["O", 0.2194, 0.5429, 0.866], ["O", 0.3437, 0.5015, 0.7165], ["O", 0.4371, 0.977, 0.4666], ["O", 0.9905, 0.7774, 0.9537], ["O", 0.2266, 0.2867, 0.8967], ["Ta", 0.7157, 0.5817, 0.6494], ["Ga", 0.467, 0.8281, 0.4894], ["O", 0.1389, 0.6201, 0.9823], ["O", 0.7965, 0.4579, 0.6951], ["O", 0.4229, 0.3643, 0.5664]]}, "definitions": "The barrier for holes is the channel's valence edge less the insulator's, and that for electrons is the insulator's conduction edge less the channel's. By our own rule, the glass's valence edge passes over one filled level for every 20 anions, which in oxides usually puts it 0.2 to 0.7 eV under the highest, and with nitrogen can put it further. Its conduction edge passes over up to as many empty levels that are spread over fewer than ten atoms.", "run_times": ["r²SCAN and HSE06 on the channel's crystal in our DFT code (8 atoms): 26 s on 16 vCPUs (Intel Xeon).", "melt, quench and vibrations of the glass with PET-MAD, 6 runs (110 atoms): 1,133 to 1,298 s each on 4 vCPUs (Intel Xeon).", "r²SCAN relaxation of the glass in our DFT code, 6 runs (110 atoms): 248 to 396 s each on 16 vCPUs (AMD EPYC, Intel Xeon).", "levels of the glass in our DFT code, once with HSE06 and twice with dielectric-dependent PBE0, 6 runs (110 atoms): 344 to 570 s each on 16 vCPUs (AMD EPYC).", "melt and quench of the insulator on the channel with PET-MAD, 10 runs (220 atoms): 1,293 to 3,387 s each on 16 vCPUs (AMD EPYC).", "r²SCAN relaxation of the stack in our DFT code, 10 runs (220 atoms): 102 to 489 s each on 16 vCPUs (AMD EPYC, Intel Xeon)."]}